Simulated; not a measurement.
{"series": "Ti adatoms on α-quartz SiO₂(0001), with different endings", "what_changes": "the surface's ending", "about": "These values are gathered from the members' own records, and the series may have further members that aren't given here. A pair of members is compared in the methods that have both. The methods disagree on it if two put it in opposite orders, each by more than any stated margin, and it's otherwise too close to tell if one is within that margin. Signs are counted likewise. A percentage is null where the mean size is within the margin. Agreement between methods doesn't show that they're right.", "quantities": [{"quantity": "adsorption energy, in eV", "methods_and_checks": ["Plane-wave PAW in the DFT code. Sites and paths were searched on a learned potential that was corrected to each member's first method, and were converged in every semilocal one, while any hybrid's values are single points. An adsorption energy is from the clean slab and the free atom, and is negative where the atom binds. Against 26 measured adsorption energies of metal atoms, nearly all on metals, r²SCAN+rVV10's median error is 26% (0.53 eV; always guessing the measured median gives 15%), and it binds too strongly in 21. That misses our mark of 10%."], "members": [{"member": "bare α-quartz SiO₂(0001), closed by siloxane bridges", "note": "Its own record lists a doubt.", "r²SCAN+rVV10": -0.383, "rev-vdW-DF2": -0.473, "PBEsol": -0.46, "HSE06+D3(BJ)": -0.255}, {"member": "α-quartz SiO₂(0001) with 9.7 geminal silanols per nm²", "note": "Its own record lists a doubt, and the adatom is only metastable on the surface. A rearranged structure has an adsorption energy of -6.21 eV in r²SCAN+rVV10. Its lowest site has opened a bond of the surface's caps.", "r²SCAN+rVV10": -3.775, "rev-vdW-DF2": -3.898, "PBEsol": -3.966, "HSE06+D3(BJ)": -3.763}], "agreement": {"margin": 0.02, "all methods": {"on_each_member's_sign": {"agree": 2, "disagree": 0}, "on_each_pair's_order": {"agree": 1, "disagree": 0}}, "rev-vdW-DF2 against r²SCAN+rVV10": {"on_each_member's_sign": {"agree": 2, "disagree": 0}, "on_each_pair's_order": {"agree": 1, "disagree": 0}, "mean_difference": -0.107, "mean_absolute_difference_as_percent_of_the_mean_size": 5.1, "mean_absolute_difference_in_changes_between_members_as_percent_of_their_mean_size": 1.0}, "PBEsol against r²SCAN+rVV10": {"on_each_member's_sign": {"agree": 2, "disagree": 0}, "on_each_pair's_order": {"agree": 1, "disagree": 0}, "mean_difference": -0.134, "mean_absolute_difference_as_percent_of_the_mean_size": 6.4, "mean_absolute_difference_in_changes_between_members_as_percent_of_their_mean_size": 3.4}, "HSE06+D3(BJ) against r²SCAN+rVV10": {"on_each_member's_sign": {"agree": 2, "disagree": 0}, "on_each_pair's_order": {"agree": 1, "disagree": 0}, "mean_difference": 0.07, "mean_absolute_difference_as_percent_of_the_mean_size": 3.4, "mean_absolute_difference_in_changes_between_members_as_percent_of_their_mean_size": 3.4}}}]}